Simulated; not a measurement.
{"formula": "SrAuAl2", "space_group": "Cmcm", "property": "Bader charges", "method": {"name": "r²SCAN, with Bader's analysis of the density", "program": "our DFT code", "known_error": "In our tests on over 100 crystals, our DFT code's and VASP's mean charges of an element differed by 0.01 e in the median, and by about 0.3 e at most, in perchlorates, where our DFT code's match a calculation with all the electrons."}, "notes": ["A Bader charge is not an oxidation state: in a salt it's usually smaller, and in an alloy it also counts how the atoms share the space.", "Our own script averages the atoms' charges, and gives any maximum of the density on a bond between two like atoms of a non-metal or metalloid to those atoms.", "Electrons between the atoms, as in an electride, count as an atom's unless the density has a maximum there.", "The values leave out spin–orbit coupling."], "values": {"mean_charges_e": {"Sr": 1.35, "Au": -3.3, "Al": 0.98}, "mean_basin_volumes_Å3": {"Sr": 20.3, "Au": 37.9, "Al": 16.9}}, "structure": {"cell": {"a": 4.286, "b": 11.657, "c": 7.36}, "sites": [["Sr", "4c", 0, 0.0523, 0.25], ["Au", "4c", 0, 0.7776, 0.25], ["Al", "8f", 0, 0.3294, 0.0605]], "relaxed_in": "r²SCAN", "starting_structure": "a calculated one from the Alexandria database"}, "ground_state": {"method": "r²SCAN", "program": "our DFT code", "energy_above_hull_meV_per_atom": 16, "magnetic_order": "none"}, "run_times": {"this_property": ["Our DFT code, r²SCAN single point with Bader charges (8 atoms, 540 k-points): 24 s on 4 vCPUs (AMD EPYC)."]}}